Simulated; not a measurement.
{"formula": "Mg5In3", "space_group": "Fmmm", "property": "electric field gradients and quadrupole couplings", "method": {"name": "r²SCAN", "program": "dft", "known_error": "In our tests on 74 crystals, 83 quadrupole couplings of various elements lay typically 10% from the measured ones, and within 25% four times in five, though small ones can be far off."}, "notes": ["The gradients are for atoms at rest. Vzz is the tensor's principal value of largest size. A coupling is the size of eQVzz/h, for the isotope's tabulated quadrupole moment Q (Stone, IAEA, INDC(NDS)-0833, 2021). A site's number counts its element's sites in the structure's order.", "Spin–orbit coupling is left out, which can move the gradients at and beside In. In our tests it moved some heavy elements' by next to nothing, and Bi's in Bi₂Se₃ by over half."], "caution": "Some of these results are doubtful; see the notes after them.", "values": {"sites": {"Mg1": {"Vzz_1e21_V_per_m2": -0.25, "asymmetry": 0.18, "isotope": "25Mg", "quadrupole_coupling_size_MHz": 1.22, "highest_NQR_line_MHz": 0.362}, "Mg2": {"Vzz_1e21_V_per_m2": 0.32, "asymmetry": 0.98, "isotope": "25Mg", "quadrupole_coupling_size_MHz": 1.56, "highest_NQR_line_MHz": 0.414}, "In1": {"Vzz_1e21_V_per_m2": 6.55, "asymmetry": 0.57, "Vzz_axis": "along c (towards a neighbouring In)", "isotope": "115In", "quadrupole_coupling_size_MHz": 122, "highest_NQR_line_MHz": 19.8}, "In2": {"Vzz_1e21_V_per_m2": 4.66, "asymmetry": 0.66, "Vzz_axis": "along a (towards a neighbouring In)", "isotope": "115In", "quadrupole_coupling_size_MHz": 86.9, "highest_NQR_line_MHz": 14.0}}}, "structure": {"cell": {"a": 6.392, "b": 8.803, "c": 12.814}, "sites": [["Mg", "4a", 0, 0, 0], ["Mg", "16j", 0.25, 0.25, 0.1255], ["In", "4b", 0, 0, 0.5], ["In", "8i", 0, 0, 0.2416]], "relaxed_in": "r²SCAN", "starting_structure": "a calculated one from the Alexandria database"}, "ground_state": {"method": "r²SCAN", "program": "dft", "energy_above_hull_meV_per_atom": 10, "magnetic_order": "none"}, "notes_on_the_results": {"notes": ["By Löwdin's projections, In1's p orbital along the axis of Vzz holds 0.80 electrons, and the two across it 1.19 each on average; In2's p orbital along the axis of Vzz holds 0.83 electrons, and the two across it 1.11 each on average. These counts move charge from anions to cations, so they compare only between sites with like neighbours, and to about 0.03 electron. In our tests such counts followed large changes of a gradient, but not always those of about 10%.", "At Mg1 and Mg2, a coarser mesh of k-points may change the gradient by up to a quarter, or by 0.04 × 10²¹ V/m² where it is small.", "Where the asymmetry is near 1, Vzz's sign and axis say little.", "The remaining notes are on the crystal's structure and ground state.", "Learned potentials relaxed some other structures of this formula and put them higher, and DFT didn't calculate them, so one may still be lower."]}, "run_times": {"this_property": ["r²SCAN single point with electric field gradients, 2 runs (8 atoms): 7 s (1,024 k-points) and 18 s (2,560 k-points) on 16 vCPUs (AMD EPYC).", "r²SCAN single point (8 atoms, 480 k-points): 20 s on 4 vCPUs (AMD EPYC).", "Together these used 8.0 vCPU-minutes."]}}